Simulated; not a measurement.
{"formula": "KIO3", "space_group": "R3", "property": "relaxed structure and formation energy", "method": {"name": "r²SCAN", "program": "our DFT code", "known_error": "On oxides and halides in our tests, it missed measured formation enthalpies by 0.07 eV per atom and volumes by 1% on average. Its competing phases and elements may have used one too. Put on one zero, their energies agreed within 0.13 meV per atom in nine of ten, but about one magnetic run in fifty ended in another state."}, "notes": ["A learned potential took the relaxation's first steps, and DFT finished it. No distortion of lower symmetry was looked for, except any that an order of spins or orbitals brings, so the crystal may be unstable against one.", "The values with spin–orbit coupling rest on a further run, with no atom moved. All the others leave it out. In our tests on six compounds, our DFT code and VASP differed by 0.01 eV per atom on average in the coupling's effect on the formation energy.", "The hull is built from a list of measured and predicted phases of these elements, in the same method. Most of those were relaxed by a learned potential and then loosely by DFT, which in a few left the potential's cell as it was.", "A label such as K1 counts that element's sites, in the structure's order.", "The formation energy is relative to bcc K, solid I₂ and O₂ molecules.", "The relaxed crystal is itself among the listed phases, one from the Materials Project.", "The gap in r²SCAN is typically 20 to 30% too narrow, by our tests.", "With spin–orbit coupling a gap in r²SCAN is usually too narrow, so it needn't be nearer the real one than the gap without."], "structure": {"cell": {"a": 12.571, "c": 7.798}, "sites": [["K", "3a", 0, 0, 0], ["K", "9b", 0.0098, 0.5204, 0.0014], ["I", "3a", 0, 0, 0.5081], ["I", "9b", 0.157, 0.334, 0.8366], ["O", "9b", 0.0364, 0.8944, 0.6172], ["O", "9b", 0.0484, 0.7749, 0.9861], ["O", "9b", 0.0839, 0.4157, 0.5743], ["O", "9b", 0.1844, 0.0585, 0.2701]], "relaxed_in": "r²SCAN", "before_relaxation": {"source": "a calculated one from the Materials Project", "space_group": "R3", "cell": {"a": 12.545, "c": 7.749}, "sites": [["K", "3a", 0, 0, 0], ["K", "9b", 0.0088, 0.5186, 0.0002], ["I", "3a", 0, 0, 0.5081], ["I", "9b", 0.1578, 0.334, 0.8366], ["O", "9b", 0.0382, 0.8959, 0.6187], ["O", "9b", 0.0469, 0.7738, 0.9858], ["O", "9b", 0.0835, 0.4165, 0.5776], ["O", "9b", 0.1847, 0.0599, 0.2725]]}}, "values": {"formation_energy_eV_per_atom": -0.994, "energy_above_hull_meV_per_atom": 0, "cohesive_energy_eV_per_atom": 3.12, "band_gap_eV": 3.37, "gap_is_direct": true, "least_direct_gap_eV": 3.37, "density_g_per_cm3": 4.0, "volume_Å3_per_atom": 17.79, "magnetic_order": "none", "formation_energy_with_spin_orbit_eV_per_atom": -0.982, "band_gap_with_spin_orbit_eV": 3.15, "least_direct_gap_with_spin_orbit_eV": 3.15, "dimensions_of_bonding": 3, "is_polar": true, "nearest_neighbours_Å": {"I–O": 1.81, "K–O": 2.75}, "neighbours": {"K1": "12 O at 2.94 to 3.39 Å", "K2": "9 O at 2.75 to 3.42 Å [1 more O at 3.61 Å]", "I1 and I2": "3 O at 1.81 to 1.82 Å [IO₃ trigonal pyramid]", "O1 and O4": "1 I at 1.82 Å and 3 K (2 at 2.78 to 2.97 and 1 at 3.39 to 3.41 Å)", "O2": "1 I at 1.82 Å and 4 K at 2.92 to 3.34 Å", "O3": "1 I at 1.81 Å and 3 K (1 at 2.75, 1 at 3.23 and 1 at 3.42 Å)"}, "shortest_distances_of_other_pairs_Å": {"K–I": 3.74}, "lowest_mixture_of_other_formulas": [{"formula": "K4I2O9", "space_group": "P6_3/mmc", "share_of_atoms": 0.529, "formation_energy_eV_per_atom": -1.098, "structure_is_from": "the Materials Project"}, {"formula": "KI3O8", "space_group": "Pnc2", "share_of_atoms": 0.423, "formation_energy_eV_per_atom": -0.562, "structure_is_by_analogy": true}, {"formula": "KI", "space_group": "Fm-3m", "share_of_atoms": 0.047, "formation_energy_eV_per_atom": -1.71, "structure_is_from": "the Materials Project"}], "energy_above_that_mixture_meV_per_atom": -95}, "measured": ["Measured on KIO3 (P1): density 3930 kg/m³ (305 K).", "Measured on KIO3 (monoclinic): density 3.93 g/cm³ (305 K).", "Measured on KIO3 (P1): formation enthalpy -508.2 kJ/mol, or -1.053 eV/atom (298 K).", "Measured on KIO3 (P1): formation enthalpy -501.4 kJ/mol (298 K).", "Measured on KIO3 (P1): optical gap 4.02 eV (single crystal, 298 K, optical absorption edge).", "Measured on KIO3 (P1): volume 17.78 Å³/atom (diffraction).", "Measured on KIO3 (P1): volume 17.76 Å³/atom (diffraction)."], "notes_on_the_results": {"notes": ["Another structure of this formula, one from the Materials Project in space group P1, is level with the crystal, and has nearly the same volume.", "No moments survive from a start with parallel spins.", "The band gap is direct, at the zone-boundary point k = (0, 1, 0.5). Here k is in the reciprocal axes of the conventional cell."]}, "run_times": {"relaxation_and_ground_state": ["The learned potential PET-MAD, first guess at the structure, which DFT may not use (20 atoms): 12 s on 4 vCPUs (AMD EPYC).", "Our DFT code, r²SCAN single point, 2 runs (20 atoms, 3×3×3 k-mesh): 15 s and 25 s (spin-polarised) on 4 vCPUs (AMD EPYC).", "Our DFT code, r²SCAN single point (20 atoms, 5×5×5 k-mesh): 10 s on 16 vCPUs (AMD EPYC).", "Our DFT code, r²SCAN relaxation (20 atoms, 3×3×3 k-mesh, 7 steps): 12 s on 16 vCPUs (AMD EPYC).", "Our DFT code, r²SCAN single point with band energies (20 atoms, 3×3×3 k-mesh, bands at 51 k-points): 16 s on 16 vCPUs (AMD EPYC).", "Our DFT code, r²SCAN single point with band energies (20 atoms, 3×3×3 k-mesh, bands at 3 k-points): 13 s on 4 vCPUs (AMD EPYC).", "Our DFT code, r²SCAN+SOC single point with band energies, 2 runs (20 atoms, 3×3×3 k-mesh): 18 s (with a search for the band edges over many further k-points) and 22 s (bands at 7 k-points) on 16 vCPUs (AMD EPYC).", "Together these used 25 vCPU-minutes."]}}